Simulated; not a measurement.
{"formula": "Ca2ZnAl6", "space_group": "C2/m", "property": "Bader charges", "method": {"name": "r²SCAN, with Bader's analysis of the density", "program": "our DFT code", "known_error": "In our tests on over 100 crystals, our DFT code's and VASP's mean charges of an element differed by 0.01 e in the median, and by about 0.3 e at most, in perchlorates, where our DFT code's match a calculation with all the electrons."}, "notes": ["Sites are numbered by element in the order of the structure's list, and are given only where an element's atoms differ by 0.05 e or more.", "A Bader charge is not an oxidation state: in a salt it's usually smaller, and in an alloy it also counts how the atoms share the space.", "Our own script averages the atoms' charges, and gives any maximum of the density on a bond between two like atoms of a non-metal or metalloid to those atoms.", "Electrons between the atoms, as in an electride, count as an atom's unless the density has a maximum there."], "structure": {"cell": {"a": 9.987, "b": 5.855, "c": 6.316, "beta": 103.44}, "sites": [["Ca", "4i", 0.3511, 0, 0.131], ["Zn", "2a", 0, 0, 0], ["Al", "4i", 0.1189, 0, 0.6773], ["Al", "8j", 0.1338, 0.2667, 0.3403]], "relaxed_in": "r²SCAN", "starting_structure": "a calculated one from the Alexandria database"}, "values": {"mean_charges_e": {"Ca": 1.29, "Zn": -1.12, "Al": -0.24}, "charges_of_unlike_sites_e": {"Al1": -0.29, "Al2": -0.22}, "mean_basin_volumes_Å3": {"Ca": 14.5, "Zn": 23.9, "Al": 21.1}}, "ground_state": {"method": "r²SCAN", "program": "our DFT code", "energy_above_hull_meV_per_atom": 84, "magnetic_order": "none"}, "run_times": {"this_property": ["Our DFT code, r²SCAN single point with Bader charges (9 atoms, 540 k-points): 8 s on 16 vCPUs (AMD EPYC)."]}}